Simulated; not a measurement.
{"formula": "CeCu2P2", "space_group": "P-3m1", "property": "electric field gradients and quadrupole couplings", "method": {"name": "r²SCAN", "program": "dft", "known_error": "In our tests on 74 crystals, 83 quadrupole couplings of various elements lay typically 10% from the measured ones, and within 25% four times in five, though small ones can be far off."}, "notes": ["The gradients are for atoms at rest. Vzz is the tensor's principal value of largest size. A coupling is the size of eQVzz/h, for the isotope's tabulated quadrupole moment Q (Stone, IAEA, INDC(NDS)-0833, 2021).", "Spin–orbit coupling is left out, which can move the gradients at and beside Ce. In our tests it moved some heavy elements' by next to nothing, and Bi's in Bi₂Se₃ by over half.", "The remaining notes are on the crystal's structure and ground state.", "r²SCAN leaves the 4f electron of trivalent Ce at the Fermi level, which can make an insulator a metal. A partly filled 4f shell has several states in r²SCAN, and a calculation can end in one that is up to 0.1 eV per atom above the lowest."], "caution": "The crystal's structure or ground state is in some doubt; see the notes after the results.", "values": {"sites": {"Ce": {"Vzz_1e21_V_per_m2": null}, "Cu": {"Vzz_1e21_V_per_m2": 1.22, "asymmetry": 0.0, "Vzz_axis": "along c (towards a neighbouring P)", "isotope": "63Cu", "quadrupole_coupling_size_MHz": 6.49, "highest_NQR_line_MHz": 3.25}, "P": {"Vzz_1e21_V_per_m2": 0.173, "asymmetry": 0.0}}}, "structure": {"cell": {"a": 3.945, "c": 6.438}, "sites": [["Ce", "1a", 0, 0, 0], ["Cu", "2d", "1/3", "2/3", 0.3688], ["P", "2d", "1/3", "2/3", 0.7355]], "relaxed_in": "r²SCAN", "starting_structure": "a calculated one from the Alexandria database"}, "ground_state": {"method": "r²SCAN", "program": "dft", "energy_above_hull_meV_per_atom": 13, "magnetic_order": "none"}, "notes_on_the_results": {"notes": ["In 10²¹ V/m², Vzz comes out as +2.51 (asymmetry 0.00) at Ce. That isn't given as a value, since the f shell may be partly filled, and this calculation can't be relied on for which of its orbitals are filled.", "By Löwdin's projections, Cu's d orbitals hold 9.70 electrons, and dxy + dx²−y² − (dxz + dyz)/2 − dz² is +0.03, with z along the axis of Vzz. These counts move charge from anions to cations, so they compare only between sites with like neighbours, and to about 0.03 electron. A positive imbalance makes Vzz more positive, but uneven p orbitals, which aren't counted, often outweigh it.", "The remaining notes are on the crystal's structure and ground state.", "The crystal lies 13 meV per atom above another structure of this formula, one from our own calculations in space group Pnma.", "In r²SCAN, a gap as narrow as this crystal's is often half the real one, or less.", "Its Ce comes out tetravalent, with no moment, which is doubtful in a compound without N, O, F or Cl: in our tests Ce was trivalent in all 30 such compounds that had a gap and a measured structure, though most of their formulas ask for that. So the real crystal, if it exists, may have moments on Ce, and then a narrower gap or none, whatever the method's usual error."]}, "run_times": {"this_property": ["r²SCAN single point with electric field gradients (5 atoms, 450 k-points): 24 s on 4 vCPUs (Intel Xeon).", "r²SCAN single point (5 atoms, 450 k-points): 21 s on 4 vCPUs (Intel Xeon).", "Together these used 3.0 vCPU-minutes."]}}